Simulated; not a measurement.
{"formula": "Zr3Ni7As4", "space_group": "C2/m", "property": "electric field gradients and quadrupole couplings", "method": {"name": "r²SCAN", "program": "our DFT code", "known_error": "In our tests on 74 crystals, 83 quadrupole couplings of various elements lay typically 10% from the measured ones, and within 25% four times in five, though small ones can be far off."}, "notes": ["The gradients are for atoms at rest. Vzz is the tensor's principal value of largest size. A coupling is the size of eQVzz/h, for the isotope's tabulated quadrupole moment Q (Stone, IAEA, INDC(NDS)-0833, 2021). A site's number counts its element's sites in the structure's order.", "The gradient at Ni1, Ni2, Ni3 and Ni4 is less sure than the known error says. In our repeats of gradients over 0.3 × 10²¹ V/m² that passed our other checks, our DFT code's and VASP's sizes differed by over a quarter at 17 of 48 sites of Ni and 12 of 44 of Ir, against 4% of all others."], "structure": {"cell": {"a": 14.323, "b": 3.806, "c": 8.773, "beta": 125.54}, "sites": [["Zr", "2a", 0, 0, 0], ["Zr", "4i", 0.3229, 0, 0.33], ["Ni", "2c", 0, 0, 0.5], ["Ni", "4i", 0.1589, 0, 0.4262], ["Ni", "4i", 0.3131, 0, 0.9788], ["Ni", "4i", 0.4899, 0, 0.6993], ["As", "4i", 0.1111, 0, 0.8282], ["As", "4i", 0.3398, 0, 0.7372]], "relaxed_in": "r²SCAN", "starting_structure": "a guess, made by putting other elements into another crystal's structure, and relaxing or resizing it with learned potentials"}, "values": {"sites": {"Zr1": {"Vzz_1e21_V_per_m2": -3.24, "asymmetry": 0.09, "isotope": "91Zr", "quadrupole_coupling_size_MHz": 13.8, "highest_NQR_line_MHz": 4.13}, "Zr2": {"Vzz_1e21_V_per_m2": -0.79, "asymmetry": 0.23, "isotope": "91Zr", "quadrupole_coupling_size_MHz": 3.35, "highest_NQR_line_MHz": 0.993}, "Ni1": {"Vzz_1e21_V_per_m2": 3.41, "asymmetry": 0.54, "isotope": "61Ni", "quadrupole_coupling_size_MHz": 13.3, "highest_NQR_line_MHz": 6.99}, "Ni2": {"Vzz_1e21_V_per_m2": 1.07, "asymmetry": 0.11, "isotope": "61Ni", "quadrupole_coupling_size_MHz": 4.18, "highest_NQR_line_MHz": 2.09}, "Ni3": {"Vzz_1e21_V_per_m2": -0.23, "asymmetry": 0.78, "isotope": "61Ni", "quadrupole_coupling_size_MHz": 0.914, "highest_NQR_line_MHz": 0.501}, "Ni4": {"Vzz_1e21_V_per_m2": -2.39, "asymmetry": 0.73, "isotope": "61Ni", "quadrupole_coupling_size_MHz": 9.36, "highest_NQR_line_MHz": 5.09}, "As1": {"Vzz_1e21_V_per_m2": 7.25, "asymmetry": 0.61, "Vzz_axis": "at 39° to its shortest bond (to Ni)", "isotope": "75As", "quadrupole_coupling_size_MHz": 54.6, "highest_NQR_line_MHz": 28.9}, "As2": {"Vzz_1e21_V_per_m2": 5.39, "asymmetry": 0.25, "Vzz_axis": "at 23° to its shortest bond (to Ni)", "isotope": "75As", "quadrupole_coupling_size_MHz": 40.5, "highest_NQR_line_MHz": 20.5}}}, "ground_state": {"method": "r²SCAN", "program": "our DFT code", "energy_above_hull_meV_per_atom": 0, "magnetic_order": "none"}, "notes_on_the_results": {"notes": ["By Löwdin's projections, As1's p orbital along the axis of Vzz holds 1.27 electrons, and the two across it 1.34 each on average; As2's p orbital along the axis of Vzz holds 1.30 electrons, and the two across it 1.34 each on average. These counts move charge from anions to cations, so they compare only between sites with like neighbours, and to about 0.03 electron. In our tests an imbalance of under 0.2 electron followed the gradient poorly.", "At Zr1, Zr2, Ni1, Ni2, Ni3 and Ni4, a coarser mesh of k-points may change the gradient by up to a quarter, or by 0.04 × 10²¹ V/m² where it is small."]}, "run_times": {"this_property": ["Our DFT code, r²SCAN single point with electric field gradients, 2 runs (14 atoms): 26 s (432 k-points) and 61 s (1,080 k-points) on 16 vCPUs.", "Our DFT code, r²SCAN single point (14 atoms, 432 k-points): 24 s on 16 vCPUs (AMD EPYC).", "Together these used 30 vCPU-minutes."]}}